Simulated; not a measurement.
{"formula": "Hf2Zn3Ga3", "space_group": "Pmmm", "property": "optical response and colour of a metal", "method": {"name": "r²SCAN", "program": "dft", "known_error": "In our tests on 21 metals, its reflectance near 633 nm missed the measured one by 4 percentage points in the median, but by 19 to 28 in copper, TiN and AuAl₂, and in an earlier test by 38 in VN."}, "notes": ["The spectrum is that of independent particles, without local fields or spin–orbit coupling. The free electrons' damping isn't calculated, but taken as 0.1 eV. The transitions between bands are smeared by 0.1 eV, and their lifetimes, which would smooth peaks and dips, are left out.", "A reflectance is a flat surface's at normal incidence, and the colour is that of its mirror reflection in daylight. They and ε are means over polarisations. The film is free-standing and has that mean ε, and the sunlight is AM1.5G. The sphere is far smaller than the wavelength, and a value for a range is a mean over photon energy.", "The lowest plasmon is taken as the first energy at which ε₁ rises through zero with an ε₂ under 2, or under 5 if that zero is sharp. The strongest peak of energy loss can lie far higher. Over 8 eV ε₁ often grazes zero, so the plasmon can be many eV wide, and another zero could have counted. Its energy hasn't been tested against measurement."], "structure": {"cell": {"a": 3.999, "b": 4.046, "c": 7.937}, "sites": [["Hf", "2q", 0, 0, 0.2535], ["Zn", "1e", 0, 0.5, 0], ["Zn", "2t", 0.5, 0.5, 0.2413], ["Ga", "1b", 0.5, 0, 0], ["Ga", "1d", 0.5, 0, 0.5], ["Ga", "1g", 0, 0.5, 0.5]], "relaxed_in": "r²SCAN", "starting_structure": "a calculated one from the Open Quantum Materials Database"}, "values": {"unscreened_plasma_energy_of_free_electrons_eV": 5.66, "least_unscreened_plasma_energy_over_polarisations_eV": 5.51, "polarisation_of_plasmon_and_onset": "none, as they are those of the mean ε", "lowest_plasmon_eV": 15.9, "interband_onset_eV": null, "reflectance_percent": {"450 nm": 57, "550 nm": 55, "633 nm": 52, "650 nm": 51}, "permittivity_at_633_nm": {"ε1": 16, "ε2": 24}, "interband_ε2": {"0.5 eV": 8.9, "0.75 eV": 8.3, "1 eV": 9.3, "1.25 eV": 11, "1.5 eV": 15, "2 eV": 25, "3 eV": 23, "5 eV": 11}, "colour_CIELAB": {"L*": 79, "a*": -1, "b*": -2, "C*": 2}, "sunlight_absorbed_by_an_opaque_piece_percent": 45, "daylight_through_a_10_nm_film_percent": 16, "width_of_hyperbolic_range_eV": 0.0, "absorption_of_a_small_sphere_in_water_um2_per_um3": {"400 to 700 nm": 9.2, "700 to 1350 nm": 6.8}, "mean_interband_ε2_from_800_to_2500_nm": 10}, "ground_state": {"method": "r²SCAN", "program": "dft", "energy_above_hull_meV_per_atom": 0, "magnetic_order": "none"}, "notes_on_the_results": {"notes": ["The free electrons' plasma energy is 5.66 eV (5.8 along a, 5.6 along b and 5.5 along c). The mean ε₁ first rises through zero at 1.14 eV, but with an ε₂ of 12 that is too damped to count as a plasmon. The lowest zero that is sharp, or has little loss, is the plasmon at 15.90 eV.", "Up to 8 eV, the mean ε₂ of the transitions between bands has a local peak of 27 at 2.3 eV. It is already over 1 at 0.3 eV, the lowest energy that is looked at, so no onset is given. A clear window, in which it stays under 1 just above the plasmon, is looked for only where the plasmon lies under 5 eV.", "Between 0.5 and 5 eV, a small sphere of it in water absorbs with its most prominent peak at 1.09 eV, where its cross-section for each volume is 9.9 μm² per μm³ and ε is −2.0 + 10i for the polarisation that absorbs most. By 5 eV that cross-section has risen further, to 44. The sphere's plasmon needs ε₁ near −3.5 and a small ε₂.", "From 4.77 eV to 5.12 eV, ε₁ is negative for one polarisation and positive for another, and that is the widest of several such stretches. But to count as hyperbolic it has to be larger in size than ε₂ in both, and no such range is 0.05 eV wide. Within that stretch it comes nearest at 4.96 eV, where ε is −0.03 + 12i along a, −1.7 + 10i along b and 0.83 + 11i along c."]}, "run_times": {"this_property": ["r²SCAN single point with independent-particle optics (8 atoms, 448 k-points, 224-point k-mesh for the optics, 115 bands, k·p interpolation between the k-points): 90 s on 4 vCPUs (AMD EPYC)."]}}